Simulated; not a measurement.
{"series": "Selective deposition: SiH(NMe₂)₃ [tris(dimethylamino)silane], with no inhibitor, on two surfaces. The first is each member in turn, and the second is amorphous SiO₂ with 4.1 OH per nm²", "what_changes": "the first surface", "about": "These values are gathered from the members' own records, and the series may have further members that aren't given here. A pair of members is compared in the methods that have both. The methods disagree on it if two put it in opposite orders, each by more than any stated margin, and it's otherwise too close to tell if one is within that margin. Signs are counted likewise. A percentage is null where the mean size is within the margin. Agreement between methods doesn't show that they're right.", "quantities": [{"quantity": "log₁₀ of the precursor's uptake on the first surface over that on the second, at 250 °C", "methods_and_checks": ["Plane-wave PAW DFT, on periodic slabs. Learned potentials quenched any glass and proposed the poses and paths, and r²SCAN+rVV10 refined the lowest, so it gives the structures, bond lengths and charges. The other functionals' energies are single points on those structures, with hybrids only where the slab has a gap. A lower pose or path may exist, and only a few sorts of first reaction were searched. Rates are by transition-state theory, with the precursor at 10 Pa, and some vibrations only estimated. They can't exceed the collisions, so methods that reach that limit agree whatever their barriers. The precursor's uptake is how often an empty site gains it for at least a second. Where the bound molecule stays that long, every collision is assumed to count, less any that a calculated saddle before that state turns back. Otherwise it's the collisions times the chance of its likeliest reaction that leaves its central atom there. It has a range where a product can fall back or carry that atom off, or where the whole molecule, if it ignored its neighbours, would fill most sites but leaves within a second, as the further step that uses that state up takes a second or no time. Where r²SCAN+rVV10 has a by-product leave within that second, its calculated exit is the further step, and gives no range. A method that gives a member such a range has no value for it, so the tallies leave it out, and can overstate the agreement. An H that splits off on a metal is assumed not to return. rev-vdW-DF2 and optB88-vdW are close kin, so their agreement shows little. A star marks what is bound to the surface, and ·H a molecule or ligand that has taken up a hydrogen. This method's transition states missed our check against measurements: r²SCAN+rVV10 put 18 of 19, mostly of small molecules on silicon and metals, lower against the gas than experiments do, and was off by 0.38 eV on average (76% of their mean size, or 3.7 decades in a rate at 250 °C), and rev-vdW-DF2 by 0.30 eV (59%). A second check judged r²SCAN+rVV10's mean errors by pass marks that we fixed beforehand. Its measurements are mostly of small molecules, and its desorptions mostly of weakly bound ones, near 200 K. The 55 free-energy barriers to desorption from metals were 22% off, mostly too high, which passes, but is no better than guessing one value for all (rev-vdW-DF2 was 30% off, mostly too low, and misses). Without Au and Ag r²SCAN+rVV10's error is 32%, which would miss. The 31 on bare oxides and graphite were 18% off, which passes (rev-vdW-DF2 was 29% off, and misses). The 20 prefactors of desorption were 1.5 decades off, mostly too high, which only just passes, but is no better than guessing one value for all. The 16 free-energy barriers to a first reaction on metals were 26% off, mostly too low, which misses (rev-vdW-DF2 was 26% off, mostly too low, and misses). The 14 free-energy barriers to a layer's decomposition on metals were 51% off, mostly too high, which misses, and is no better than guessing one value for all (rev-vdW-DF2 was 50% off, and misses). The worst was four times too high, in a perfect layer that left its fragments no free site, and 3 more layers gave no value. The 10 chances that a precursor reacts at a collision were 4.2 decades off, too high in 8, which misses, and is no better than guessing one value for all (rev-vdW-DF2 was 4.0 decades off, too high in 8, and misses). About half of those references are our estimates from the dose that saturates a face, whereas the calculation is for its best site. The 12 chances that H₂ or CH₄ reacts at a collision with a metal were 1.6 decades off, too high in 12, which passes (rev-vdW-DF2 was 1.0 decades off, too high in 10, and passes). The 43 full layers' densities were 27% off, which misses. On metals the outcome was right for 42 of 43 molecules that react on heating, and 18 of 27 that leave whole, which misses. Another 5 of its slowest cases hadn't ended. No rate was checked for a precursor of Mo, Ru or Hf, on a native oxide, or for any precursor on a layer. Such calculations failed our test of whether they predict a measured selectivity. A kinetic rule, which we fixed beforehand, turned their energies into a call of growth on one surface, on the other, or with no selectivity. It was right for 22 of 50 published cases (44%), where always saying “no selectivity” is right for 25. Of the 25 selective cases it got 6 and had 3 backwards, and it called 9 of the other 25 selective. Where all the functionals agreed it was right for 19 of 38. On 24 further cases it got 11, as does that same guess. This tests the slabs, the energies and that rule together, and says nothing of any one energy's accuracy. The simpler comparisons of rates that are given here weren't tested themselves, and neither they nor the methods' agreement should be read as a forecast of whether or where a film grows. Each surface is one small, ideal patch, which is taken to stay as it is. A rate is that of the most reactive site that was found, however scarce, so a face with few such sites can seem as reactive as one with many. Steps, grain boundaries, dirt, later reactions, the precursor's decomposition in the gas and the growth of nuclei are left out, so a ratio of first steps' rates isn't a film's selectivity."], "members": [{"member": "bare Cu(111)", "note": "By r²SCAN+rVV10, on Cu(111) the precursor is taken up by reacting (SiH(NMe₂)₃ → Si(NMe₂)₃* + H*), at about 10^4 s⁻¹. On Cu(111) that holds only if the H that it loses doesn't return. On SiO₂ the precursor is taken up by reacting (O–H* + SiH(NMe₂)₃ → O–SiH(NMe₂)₂* + HNMe₂), at about 10^1 s⁻¹. Its calculated uptake is at least tenfold faster on Cu(111) by r²SCAN+rVV10 and rev-vdW-DF2, but within tenfold on the two by optB88-vdW. It's over 1 s⁻¹ on both by all 3 methods. Its reaction on Cu(111) has these doubts. Its reaction energy is that of a lower form of the product, to which no way was calculated.", "r²SCAN+rVV10": 2.8, "rev-vdW-DF2": 2.6, "optB88-vdW": 0.6}, {"member": "bare Ru(0001)", "note": "By r²SCAN+rVV10, on Ru(0001) the precursor is taken up by reacting (SiH(NMe₂)₃ → Si(NMe₂)₃* + H*), at about 10^4 s⁻¹. On Ru(0001) DFT didn't search for a barrier on the way to that path's start, so the rate may be too high. On SiO₂ the precursor is taken up by reacting (O–H* + SiH(NMe₂)₃ → O–SiH(NMe₂)₂* + HNMe₂), at about 10^1 s⁻¹. Its calculated uptake is at least tenfold faster on Ru(0001) by all 3 methods. It's over 1 s⁻¹ on both by all 3 methods.", "r²SCAN+rVV10": 2.8, "rev-vdW-DF2": 3.8, "optB88-vdW": 1.2}, {"member": "bare W(110)", "note": "By r²SCAN+rVV10, on W(110) the precursor is taken up by reacting (SiH(NMe₂)₃ → Si(NMe₂)₃* + H*), at about 10^4 s⁻¹. On W(110) DFT didn't search for a barrier on the way to that path's start, so the rate may be too high. On SiO₂ the precursor is taken up by reacting (O–H* + SiH(NMe₂)₃ → O–SiH(NMe₂)₂* + HNMe₂), at about 10^1 s⁻¹. Its calculated uptake is at least tenfold faster on W(110) by all 3 methods. It's over 1 s⁻¹ on both by all 3 methods.", "r²SCAN+rVV10": 2.8, "rev-vdW-DF2": 3.8, "optB88-vdW": 1.2}], "agreement": {"margin": 1.0, "all methods": {"on_each_member's_sign": {"agree": 2, "disagree": 0, "too_close_to_tell": 1}, "on_each_pair's_order": {"agree": 0, "disagree": 0, "too_close_to_tell": 3}}, "rev-vdW-DF2 against r²SCAN+rVV10": {"on_each_member's_sign": {"agree": 3, "disagree": 0}, "on_each_pair's_order": {"agree": 0, "disagree": 0, "too_close_to_tell": 3}, "mean_difference": 0.6, "mean_absolute_difference_as_percent_of_the_mean_size": 26.2, "mean_absolute_difference_in_changes_between_members_as_percent_of_their_mean_size": null}, "optB88-vdW against r²SCAN+rVV10": {"on_each_member's_sign": {"agree": 2, "disagree": 0, "too_close_to_tell": 1}, "on_each_pair's_order": {"agree": 0, "disagree": 0, "too_close_to_tell": 3}, "mean_difference": -1.8, "mean_absolute_difference_as_percent_of_the_mean_size": 64.3, "mean_absolute_difference_in_changes_between_members_as_percent_of_their_mean_size": null}}}, {"quantity": "the precursor's binding energy on the first clean surface less that on the second, in eV, which is negative where the first binds it more strongly", "methods_and_checks": ["Plane-wave PAW DFT, on periodic slabs. Learned potentials quenched any glass and proposed the poses and paths, and r²SCAN+rVV10 refined the lowest, so it gives the structures, bond lengths and charges. The other functionals' energies are single points on those structures, with hybrids only where the slab has a gap. A lower pose or path may exist, and only a few sorts of first reaction were searched. This method's transition states missed our check against measurements: r²SCAN+rVV10 put 18 of 19, mostly of small molecules on silicon and metals, lower against the gas than experiments do, and was off by 0.38 eV on average (76% of their mean size, or 3.7 decades in a rate at 250 °C), and rev-vdW-DF2 by 0.30 eV (59%). A second check judged r²SCAN+rVV10's mean errors by pass marks that we fixed beforehand. Its measurements are mostly of small molecules, and its desorptions mostly of weakly bound ones, near 200 K. The 55 free-energy barriers to desorption from metals were 22% off, mostly too high, which passes, but is no better than guessing one value for all (rev-vdW-DF2 was 30% off, mostly too low, and misses). Without Au and Ag r²SCAN+rVV10's error is 32%, which would miss. The 31 on bare oxides and graphite were 18% off, which passes (rev-vdW-DF2 was 29% off, and misses). The 20 prefactors of desorption were 1.5 decades off, mostly too high, which only just passes, but is no better than guessing one value for all. The 16 free-energy barriers to a first reaction on metals were 26% off, mostly too low, which misses (rev-vdW-DF2 was 26% off, mostly too low, and misses). The 14 free-energy barriers to a layer's decomposition on metals were 51% off, mostly too high, which misses, and is no better than guessing one value for all (rev-vdW-DF2 was 50% off, and misses). The worst was four times too high, in a perfect layer that left its fragments no free site, and 3 more layers gave no value. The 10 chances that a precursor reacts at a collision were 4.2 decades off, too high in 8, which misses, and is no better than guessing one value for all (rev-vdW-DF2 was 4.0 decades off, too high in 8, and misses). About half of those references are our estimates from the dose that saturates a face, whereas the calculation is for its best site. The 12 chances that H₂ or CH₄ reacts at a collision with a metal were 1.6 decades off, too high in 12, which passes (rev-vdW-DF2 was 1.0 decades off, too high in 10, and passes). The 43 full layers' densities were 27% off, which misses. On metals the outcome was right for 42 of 43 molecules that react on heating, and 18 of 27 that leave whole, which misses. Another 5 of its slowest cases hadn't ended. No rate was checked for a precursor of Mo, Ru or Hf, on a native oxide, or for any precursor on a layer. These are calculated steps on ideal slabs, and no forecast of whether or where a film grows, even where the methods agree. A rule that we built on such steps called 22 of 50 published cases of selective deposition rightly (44%), where always saying “no selectivity” gets 25."], "members": [{"member": "bare Cu(111)", "r²SCAN+rVV10": 0.11, "rev-vdW-DF2": 0.45, "optB88-vdW": 0.6}, {"member": "bare Ru(0001)", "r²SCAN+rVV10": -0.87, "rev-vdW-DF2": -0.43, "optB88-vdW": -0.08}, {"member": "bare W(110)", "r²SCAN+rVV10": -1.03, "rev-vdW-DF2": -0.7, "optB88-vdW": -0.31}], "agreement": {"margin": 0.05, "all methods": {"on_each_member's_sign": {"agree": 3, "disagree": 0}, "on_each_pair's_order": {"agree": 3, "disagree": 0}}, "rev-vdW-DF2 against r²SCAN+rVV10": {"on_each_member's_sign": {"agree": 3, "disagree": 0}, "on_each_pair's_order": {"agree": 3, "disagree": 0}, "mean_difference": 0.37, "mean_absolute_difference_as_percent_of_the_mean_size": 55.2, "mean_absolute_difference_in_changes_between_members_as_percent_of_their_mean_size": 9.6}, "optB88-vdW against r²SCAN+rVV10": {"on_each_member's_sign": {"agree": 3, "disagree": 0}, "on_each_pair's_order": {"agree": 3, "disagree": 0}, "mean_difference": 0.667, "mean_absolute_difference_as_percent_of_the_mean_size": 99.5, "mean_absolute_difference_in_changes_between_members_as_percent_of_their_mean_size": 26.3}}}]}